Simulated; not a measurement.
{"formula": "Ta2CuGa3", "space_group": "P6_3/mmc", "property": "electric field gradients and quadrupole couplings", "method": {"name": "r²SCAN", "program": "dft", "known_error": "In our tests on 74 crystals, 83 quadrupole couplings of various elements lay typically 10% from the measured ones, and within 25% four times in five, though small ones can be far off."}, "notes": ["The gradients are for atoms at rest. Vzz is the tensor's principal value of largest size. A coupling is the size of eQVzz/h, for the isotope's tabulated quadrupole moment Q (Stone, IAEA, INDC(NDS)-0833, 2021).", "Spin–orbit coupling is left out, which can move the gradients at and beside Ta. In our tests it moved some heavy elements' by next to nothing, and Bi's in Bi₂Se₃ by over half."], "caution": "Some of these results are doubtful; see the notes after them.", "structure": {"cell": {"a": 5.053, "c": 7.937}, "sites": [["Ta", "4f", "1/3", "2/3", 0.0669], ["Cu", "2a", 0, 0, 0], ["Ga", "6h", 0.8299, 0.6598, 0.25]], "relaxed_in": "r²SCAN", "starting_structure": "a calculated one from the Alexandria database"}, "values": {"sites": {"Ta": {"Vzz_1e21_V_per_m2": -11.4, "asymmetry": 0.0, "isotope": "181Ta", "quadrupole_coupling_size_MHz": 871, "highest_NQR_line_MHz": 187}, "Cu": {"Vzz_1e21_V_per_m2": 2.65, "asymmetry": 0.0, "Vzz_axis": "along c", "isotope": "63Cu", "quadrupole_coupling_size_MHz": 14.1, "highest_NQR_line_MHz": 7.06}, "Ga": {"Vzz_1e21_V_per_m2": -3.66, "asymmetry": 0.73, "isotope": "69Ga", "quadrupole_coupling_size_MHz": 15.1, "highest_NQR_line_MHz": 8.22}}}, "ground_state": {"method": "r²SCAN", "program": "dft", "energy_above_hull_meV_per_atom": 0, "magnetic_order": "none"}, "notes_on_the_results": {"notes": ["By Löwdin's projections, Cu's d orbitals hold 9.67 electrons, and dxy + dx²−y² − (dxz + dyz)/2 − dz² is +0.01, with z along the axis of Vzz. These counts move charge from anions to cations, so they compare only between sites with like neighbours, and to about 0.03 electron. A positive imbalance makes Vzz more positive, but uneven p orbitals, which aren't counted, often outweigh it.", "At Ta and Ga, a coarser mesh of k-points may change the gradient by up to a quarter, or by 0.04 × 10²¹ V/m² where it is small."]}, "run_times": {"this_property": ["r²SCAN single point with electric field gradients (12 atoms, 1,352 k-points): 9 s on 16 vCPUs (AMD EPYC).", "r²SCAN single point with electric field gradients (12 atoms, 700 k-points): 25 s on 4 vCPUs (AMD EPYC).", "r²SCAN single point (12 atoms, 700 k-points): 34 s on 4 vCPUs (AMD EPYC).", "Together these used 6.3 vCPU-minutes."]}}